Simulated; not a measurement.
{"formula": "BaGe2", "space_group": "Pnma", "property": "refractive index and optical absorption", "method": {"name": "r²SCAN by independent particles, moved to HSE06's gap, without excitons, local fields, phonons or spin–orbit coupling", "program": "dft", "known_error": "In our tests on 54 crystals with direct gaps over 1.2 eV, it missed the refractive index measured below the gap by 3% on average, while Abbe numbers were about a quarter too high, and absorption near the edge was often only half the measured."}, "notes": ["Coordinates of k are in the reciprocal axes of the conventional cell."], "caution": "Some of these results are doubtful; see the notes after them.", "values": {"refractive_index_at_long_wavelengths": 3.62, "electronic_permittivity": 13.1, "refractive_index_at_589_nm": 4.59, "refractive_index_at_589_nm_by_polarisation": {"along a": 4.34, "along b": 4.59, "along c": 4.83}, "birefringence_at_long_wavelengths": 0.071, "birefringence_at_589_nm": 0.496, "abbe_number": null, "onset_of_direct_absorption_at_1_per_μm_eV": 1.16, "onset_above_band_gap_eV": 0.17, "onset_of_direct_absorption_at_10_per_μm_eV": 1.5, "direct_absorption_at_589_nm_per_μm": 26, "efficiency_of_an_ideal_solar_cell_0.5_μm_thick_by_direct_absorption_percent": 27.0}, "structure": {"cell": {"a": 9.181, "b": 6.844, "c": 11.704}, "sites": [["Ba", "4c", 0.0137, 0.25, 0.1918], ["Ba", "4c", 0.3457, 0.25, 0.9057], ["Ge", "4c", 0.1955, 0.25, 0.4608], ["Ge", "4c", 0.422, 0.25, 0.5908], ["Ge", "8d", 0.1933, 0.0647, 0.6482]], "relaxed_in": "r²SCAN", "starting_structure": "a calculated one from the Materials Project"}, "ground_state": {"method": "r²SCAN", "program": "dft", "energy_above_hull_meV_per_atom": 0, "magnetic_order": "none"}, "notes_on_the_results": {"notes": ["Every transition is moved up by 0.19 eV, which makes the least direct gap 1.11 eV, as in HSE06. The band gap in HSE06 is 0.99 eV, and without phonons nothing is absorbed between the two.", "The transition across r²SCAN's least direct gap, at a point near k = (0, 0.43, 0), is weak: its Kane energy 2|p|²/m is 0.43 eV, as a mean over polarisations (1.3 along a, 0.00 along b and 0.00 along c). The first transition at that point whose mean Kane energy is 1 eV or more lies 1.08 eV higher.", "Some polarisation reaches 1 per μm at 1.12 eV, and at 1.30 eV all of them do, a spread of 0.18 eV. By axis, it is first reached at 1.12 eV along a, 1.25 eV along b and 1.30 eV along c.", "Up to 8 eV, the mean ε₂, smoothed, has a peak of 19 at 2.7 eV.", "Light of 589 nm lies above the direct gap, so the index there is the real part of a complex one, which we haven't tested and which can change fast with the wavelength. The mean index rises by 0.3261 from 656 to 486 nm, for an Abbe number of 11.0, which doesn't count, since the crystal absorbs at or near those wavelengths.", "Sunlight (AM1.5G) offers 48.8 mA/cm² above the band gap of 0.99 eV, of which a film 500 nm thick on a mirror, with no reflection at its front, absorbs 42.0 by direct transitions. With only the radiative loss of a perfect absorber with that gap, a film's efficiency would be 27.0%.", "The onsets share the error of HSE06's gap. In our tests on 27 semiconductors to which it gave under 1 eV, HSE06 missed the measured gap by 0.2 eV on average.", "The remaining notes are on the crystal's structure and ground state.", "At its size, the gap in r²SCAN is typically 20 to 40% too narrow, by our tests, and can be under half the real one."]}, "run_times": {"this_property": ["HSE06 single point with band energies (24 atoms, 18 k-points, bands at 3 k-points): 37 s on 32 vCPUs (AMD EPYC).", "r²SCAN single point with independent-particle optics, 2 runs (24 atoms, 54 k-points): 29 s (1 k-point for the optics, 78 empty bands) and 21 min (168 empty bands) on 16 vCPUs (AMD EPYC).", "Together these used 6.2 vCPU-hours."]}}